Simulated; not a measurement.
{"formula": "CuAlO2", "space_group": "R-3m", "property": "Seebeck coefficient against doping and temperature", "of": {"carriers": "holes"}, "method": {"name": "Boltzmann equation at a constant relaxation time, on r²SCAN's bands with spin–orbit coupling", "program": "The DFT code and BoltzTraP2 26.3.1", "known_error": "In our only tests with gaps over 1 eV in r²SCAN, on three oxides and TiCoSb, whose gaps reach 2.2 eV, it fell short of all 14 measured coefficients, typically by a third."}, "notes": ["BoltzTraP2 interpolated the bands from 525 k-points that symmetry leaves distinct, and misses further points near the edges by about 1 meV.", "Each mass is that of one parabolic band with as many holes and the same conductivity or Seebeck coefficient.", "The values without an axis are for grains of all orientations side by side.", "While one sign of carrier conducts, the coefficient depends on how the relaxation time changes with energy, and not on its length. The second set of values has scattering in proportion to the density of states, which in doped crystals missed measurements by more, nearly always falling short, and sometimes had the wrong sign.", "Doping only moves the Fermi level in the static crystal's bands, which is crude at 10²¹ per cm³. Phonon drag and polarons are left out, and whether the crystal can be so doped or so heated isn't calculated.", "The remaining notes are on the crystal's structure and ground state.", "r²SCAN puts Cu's and Ag's filled d levels too high, so such a compound's gap is typically 0.8 to 1.5 eV too narrow, and can close."], "caution": "Some of these results are doubtful; see the notes after them.", "values": {"net_doping_per_cm3": [1e+18, 1e+19, 1e+20, 1e+21], "seebeck_coefficient_microvolt_per_K": {"300 K": [833, 634, 436, 238], "600 K": [877, 679, 480, 281], "900 K": [896, 698, 499, 299]}, "seebeck_coefficient_with_scattering_by_density_of_states_microvolt_per_K": {"300 K": [844, 646, 448, 254], "600 K": [917, 719, 521, 322], "900 K": [941, 743, 544, 344]}, "seebeck_coefficient_by_axis_microvolt_per_K": {"a": {"300 K": [838, 639, 441, 242], "600 K": [882, 683, 485, 285], "900 K": [899, 701, 502, 302]}, "c": {"300 K": [803, 604, 406, 206], "600 K": [844, 645, 447, 247], "900 K": [863, 664, 466, 266]}}, "conductivity_over_relaxation_time_1e18_per_ohm_m_s": {"300 K": [0.012, 0.12, 1.2, 12], "600 K": [0.012, 0.12, 1.2, 12], "900 K": [0.012, 0.12, 1.2, 12]}, "conductivity_over_relaxation_time_by_axis_1e18_per_ohm_m_s": {"a": {"300 K": [0.015, 0.15, 1.5, 15], "600 K": [0.016, 0.16, 1.6, 16], "900 K": [0.016, 0.16, 1.6, 16]}, "c": {"300 K": [0.005, 0.05, 0.5, 4.7], "600 K": [0.0039, 0.039, 0.39, 3.8], "900 K": [0.0033, 0.033, 0.33, 3.2]}}, "fermi_level_below_the_valence_band_top_eV": {"300 K": [-0.19, -0.14, -0.07, -0.01], "600 K": [-0.43, -0.31, -0.19, -0.06], "900 K": [-0.67, -0.49, -0.31, -0.12]}, "conductivity_mass_in_electron_masses": {"300 K": [2.4, 2.4, 2.4, 2.4], "600 K": [2.3, 2.3, 2.3, 2.3], "900 K": [2.3, 2.3, 2.3, 2.3]}, "seebeck_mass_in_electron_masses": {"300 K": [14, 14, 14, 13], "600 K": [9.8, 9.8, 9.7, 9.4], "900 K": [7.5, 7.5, 7.5, 7.2]}, "highest_power_factor_over_relaxation_time_1e10_W_per_m_K2_s": {"300 K": 67, "600 K": 95, "900 K": 110}, "doping_at_that_power_factor_per_cm3": {"300 K": 1e+21, "600 K": 1e+21, "900 K": 1e+21}, "seebeck_coefficient_at_that_power_factor_microvolt_per_K": {"300 K": 238, "600 K": 281, "900 K": 299}, "gap_of_these_bands_eV": 2.24}, "structure": {"cell": {"a": 2.845, "c": 16.943}, "sites": [["Cu", "3a", 0, 0, 0], ["Al", "3b", 0, 0, 0.5], ["O", "6c", 0, 0, 0.1098]], "relaxed_in": "r²SCAN", "starting_structure": "a calculated one from the Materials Project"}, "ground_state": {"method": "r²SCAN", "program": "dft", "energy_above_hull_meV_per_atom": 0, "magnetic_order": "none"}, "notes_on_the_results": {"notes": ["The bands have a gap of 2.24 eV, against a gap of 2.24 eV without spin–orbit coupling.", "Within 0.3 eV of their top, the valence bands have maxima at the zone-boundary point k = (0, 0.5, 1) (one valley). Here k is in the reciprocal axes of the conventional cell. Valleys with a barrier of under 15 meV between them count as one.", "The highest power factor is sought among the dopings of 10¹⁷ to 10²¹ per cm³ that give the coefficient the carriers' own sign, and leave the Fermi level within 0.5 eV of the gap. At 300, 600 and 900 K it is still rising at one of those limits."]}, "run_times": {"this_property": ["r²SCAN+SOC single point with band energies, 2 runs (4 atoms, 256 k-points): 19 s (bands at 132 k-points) and 20 s (bands at 137 k-points) on 4 vCPUs.", "r²SCAN+SOC single point with band energies (4 atoms, 256 k-points, bands at 296 k-points): 5 s on 16 vCPUs (AMD EPYC).", "BoltzTraP2, band interpolation and Boltzmann transport (4 atoms, 4 bands, 525 irreducible k-points): 15 s on 4 vCPUs (Intel Xeon).", "BoltzTraP2, band interpolation and search for valleys (4 atoms, 4 bands, 525 irreducible k-points): 10 s on 4 vCPUs (Intel Xeon).", "Together these used 5.6 vCPU-minutes."]}}